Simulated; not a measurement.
{"formula": "Fe3Si2O8", "space_group": "P2_1/c", "property": "lattice thermal conductivity", "of": {"temperature_K": 300}, "method": {"name": "the phonons' Boltzmann equation with three-phonon, four-phonon and isotope scattering but none by spins, and wave-like tunnelling between branches, on forces from r²SCAN+U", "program": "The DFT code, phono3py 4.13 and FourPhonon 1.3, with our own scripts for the force constants", "known_error": "In our test of r²SCAN near 300 K on 44 crystals that are bonded in three dimensions, it lay typically 13% above single crystals' measured values and 50% above polycrystals', and one in ten was off by a factor of 2. None of those was a metal or a magnet, or held hydrogen."}, "notes": ["The crystal is taken as perfectly ordered, and any mixing of its elements on one kind of site, as in a solid solution, would usually lower the conductivity, and greatly if their masses differ widely.", "The conductivity is a mean over directions, for the perfect lattice as it is at 0 K, whether or not that survives to this temperature.", "The force constants were fitted to the forces in 70 randomly displaced supercells, with Born charges found by perturbation theory with PBEsol+U, on the crystal as relaxed in that, with a U of 3.5 eV on Fe.", "The forces are those of the antiferromagnetic state that was calculated, at 0 K. Heat that the spins carry is left out, and so is their scattering of phonons. That scattering would lower the lattice's part, above all where the spins are disordered. In our test at 300 K, MnF₂, MnO and MnTe, and NiO and Fe₂O₃ with a U, came out at 0.7 to 1.4 times their measured conductivities, but Cr₂O₃ at 3.4 times.", "The strongest bonds set the cubic forces' share, which says little of a loosely held atom.", "The carriers' medians are weighted by the heat that each mode carries, and that of the free path needn't be the product of the other two. These medians follow whichever modes still carry the heat, so more scattering can raise them.", "Branches are counted from the lowest at each wavevector.", "The phonons' mesh has 189 wavevectors, and a listed mode's share of the heat is that of all its equivalent wavevectors together. The modes nearest Γ also stand for the longer waves that the mesh misses, so their shares, and those of the lowest frequencies, depend on the mesh.", "Tunnelling between branches is in the conductivity, and is left out of the shares of the heat and of the medians.", "An element's sites are numbered in the order in which the structure lists them.", "The heat capacity and the diffusivity too are the vibrations' alone.", "Wavevectors q are in the reciprocal axes of the conventional cell.", "The remaining notes are on the crystal's structure and ground state.", "In our tests on oxides, the gap in r²SCAN with a U missed measured ones by 0.5 eV on average, and was about as often too wide as too narrow.", "r²SCAN+U can choose the wrong magnetic order, or give one to a crystal that really has none."], "structure": {"cell": {"a": 5.808, "b": 4.834, "c": 10.199, "beta": 91.19}, "sites": [["Fe", "2a", 0, 0, 0], ["Fe", "4e", 0.2599, 0.0015, 0.7267], ["Si", "4e", 0.249, 0.5561, 0.9035], ["O", "4e", 0.0296, 0.7216, 0.8296], ["O", "4e", 0.2357, 0.2241, 0.8938], ["O", "4e", 0.2408, 0.6695, 0.0531], ["O", "4e", 0.4556, 0.695, 0.8183]], "relaxed_in": "r²SCAN+U (U = 2.5 eV on Fe)", "starting_structure": "a calculated one from the Materials Project"}, "values": {"conductivity_W_per_m_K": 7.1, "conductivity_by_axis_W_per_m_K": {"a": 6.8, "b": 8.0, "c": 6.7}, "principal_conductivities_W_per_m_K": [5.7, 7.8, 8.0], "isotopically_pure_conductivity_W_per_m_K": 7.2, "conductivity_in_100_nm_grains_W_per_m_K": 4.8, "conductivity_by_axis_within_one_100_nm_grain_W_per_m_K": {"a": 4.5, "b": 5.3, "c": 4.6}, "frequency_below_which_heat_is_carried_in_100_nm_grains_cm-1": {"50%": 93, "90%": 222}, "percent_of_heat_by_the_lowest_three_branches_in_100_nm_grains": 61, "lattice_thermal_diffusivity_mm2_per_s": 2.7, "isochoric_heat_capacity_MJ_per_m3_K": 2.6, "heat_carriers": {"median_free_path_nm": 45, "median_speed_km_per_s": 3.7, "median_lifetime_ps": 10, "percent_of_heat_capacity_that_carries_half_the_heat": 0.7}, "frequency_below_which_heat_is_carried_cm-1": {"50%": 76, "90%": 180}, "percent_of_heat_by_frequency_cm-1": {"0 to 50": 20, "50 to 100": 47, "100 to 150": 18, "150 to 200": 6, "200 to 250": 3, "250 to 300": 2, "over 300": 3}, "percent_of_heat_by_branch": {"1": 24, "2": 32, "3": 17, "4": 6, "5": 6, "6": 2, "7 to 78": 15}, "modes_that_carry_the_most_heat": [{"branch": 2, "at": "q = (1/7, 1/9, 0)", "equivalent_wavevectors": 4, "frequency_cm-1": 50, "speed_km_per_s": 4.3, "lifetime_ps": 39, "percent_of_heat": 4.7}, {"branch": 3, "at": "q = (0, 1/9, 0)", "equivalent_wavevectors": 2, "frequency_cm-1": 59, "speed_km_per_s": 7.5, "lifetime_ps": 24, "percent_of_heat": 4.6}, {"branch": 2, "at": "q = (0, 1/9, 1/3)", "equivalent_wavevectors": 4, "frequency_cm-1": 57, "speed_km_per_s": 4.1, "lifetime_ps": 30, "percent_of_heat": 4.1}, {"branch": 3, "at": "q = (1/7, 0, 0)", "equivalent_wavevectors": 2, "frequency_cm-1": 58, "speed_km_per_s": 7.0, "lifetime_ps": 19, "percent_of_heat": 3.5}, {"branch": 2, "at": "q = (1/7, 0, 0)", "equivalent_wavevectors": 2, "frequency_cm-1": 33, "speed_km_per_s": 4.0, "lifetime_ps": 57, "percent_of_heat": 3.4}, {"branch": 1, "at": "q = (1/7, 1/9, 0)", "equivalent_wavevectors": 4, "frequency_cm-1": 45, "speed_km_per_s": 3.9, "lifetime_ps": 28, "percent_of_heat": 2.7}, {"branch": 1, "at": "q = (0, 0, 1/3)", "equivalent_wavevectors": 2, "frequency_cm-1": 44, "speed_km_per_s": 4.0, "lifetime_ps": 27, "percent_of_heat": 2.4}, {"branch": 3, "at": "q = (1/7, 1/9, 0)", "equivalent_wavevectors": 4, "frequency_cm-1": 77, "speed_km_per_s": 6.7, "lifetime_ps": 8.3, "percent_of_heat": 2.4}], "heat_capacity_weighted_anharmonic_linewidth_percent_of_frequency": 1.7, "cubic_forces_at_classical_thermal_displacements_percent_of_harmonic": 14, "four_phonon_percent_of_heat_carrying_phonons_scattering": 4, "tunnelling_percent_of_conductivity": 7}, "ground_state": {"method": "r²SCAN+U", "program": "dft", "energy_above_hull_meV_per_atom": 44, "magnetic_order": "antiferromagnetic"}, "notes_on_the_results": {"notes": ["The direction of the lowest principal value lies 42° from the normal to a and b.", "The conductivity would be 4% higher without four-phonon scattering, and unchanged in the relaxation-time approximation.", "Our own correction for the longest sound waves, which phono3py's mesh samples poorly, gives 17% of the conductivity.", "The grains' walls are taken to scatter every phonon. The conductivity in grains includes 0.49 W/(m K) of tunnelling, which was calculated again with the walls' scattering added to the modes' widths. The values by axis within one grain include tunnelling.", "Tunnelling isn't calculated again for the mean values without four-phonon scattering and with one isotope of each element, but is held at 0.49 W/(m K).", "By the fitted force constants, the lowest optical mode at Γ is 112 cm⁻¹, moving the atoms mostly along a, with 72% of its kinetic energy on Fe (62% on Fe1) and 19% on O; and the lowest mode of the waves that double the cell, at q = (0, 0, 1/2), is 64 cm⁻¹, with 53% of its kinetic energy on Fe (36% on Fe2 and 17% on Fe1), 32% on O and 15% on Si. A mode can be low because its atoms are heavy, so these shares needn't show which atom is held most loosely.", "A separate calculation of its harmonic spectrum, by frozen waves, found no imaginary mode at its own wavevectors."]}, "run_times": {"this_property": ["Drawing of randomly displaced supercells: 4 s on 4 vCPUs (Intel Xeon).", "r²SCAN+U single point, 74 runs (spin-polarised): from 36 s (78 atoms, 8 k-points) to 6.5 min (130 atoms, 12 k-points) on 16 vCPUs (AMD EPYC), summing to 2.7 h.", "PBEsol+U single point, 3 runs (26 atoms, spin-polarised): from 14 s (36 k-points) to 33 s (128 k-points) on 16 vCPUs (AMD EPYC), summing to 62 s.", "PBEsol+U search for the lowest filling of the orbitals (26 atoms, 8 k-points, spin-polarised, light settings): 97 s on 4 vCPUs (AMD EPYC).", "PBEsol+U relaxation (26 atoms, 36 k-points, spin-polarised, 6 steps): 27 s on 16 vCPUs (AMD EPYC).", "PBEsol+U single point with band energies, 2 runs (26 atoms, 128 k-points, spin-polarised): 31 s (bands at 68 k-points) and 56 s (bands at 141 k-points) on 16 vCPUs (AMD EPYC).", "PBEsol+U DFPT permittivity and Born charges with their ground state (26 atoms, 80 k-points, further k-points of its own for the field's response, spin-polarised): 7.0 min on 16 vCPUs (AMD EPYC).", "phono3py and FourPhonon, phonon Boltzmann transport with three-phonon scattering and randomly sampled four-phonon processes, after a fit of force constants to given forces (26 atoms, 189 three-phonon q-points): 6.5 min on 16 vCPUs (AMD EPYC).", "Together these used 48 vCPU-hours."]}}